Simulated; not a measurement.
{"formula": "Zr2Al", "space_group": "Cmcm", "property": "plasma frequency and Fermi velocity", "method": {"name": "r²SCAN", "program": "The DFT code and BoltzTraP2 26.3.1", "known_error": "In our tests on 28 metals, its plasma frequencies missed the measured ones by 13% in the median and were mostly too high, most of all in the magnets Fe and FeSn, at 1.7 and 2.6 times the measured."}, "notes": ["BoltzTraP2 interpolated the bands from 1870 irreducible k-points. The sums over the Fermi surface are at 300 K, without spin–orbit coupling. The plasma frequency is Drude's, unscreened. All electrons are taken to have one mean free path λ, which isn't calculated. Correlations that make electrons heavier are left out."], "caution": "The crystal's structure or ground state is in some doubt; see the notes after the results.", "structure": {"cell": {"a": 4.098, "b": 13.811, "c": 4.382}, "sites": [["Zr", "4c", 0, 0.0781, 0.25], ["Zr", "4c", 0, 0.7564, 0.25], ["Al", "4c", 0, 0.4132, 0.25]], "relaxed_in": "r²SCAN", "starting_structure": "a calculated one from the Alexandria database"}, "values": {"plasma_frequency_eV": 3.37, "rms_fermi_velocity_1e5_m_per_s": 3.34, "resistivity_times_mean_free_path_1e-16_ohm_m2": 15.3, "lowest_plasma_frequency_eV": 2.8, "highest_plasma_frequency_eV": 3.89, "resistivity_times_mean_free_path_along_best_axis_1e-16_ohm_m2": 12.2, "resistivity_times_mean_free_path_along_worst_axis_1e-16_ohm_m2": 20.3}, "ground_state": {"method": "r²SCAN", "program": "dft", "energy_above_hull_meV_per_atom": 63, "magnetic_order": "none"}, "notes_on_the_results": {"notes": ["The plasma frequency is 3.89 eV along c, 3.32 along a and 2.80 along b, with a root mean square of 3.37. On their own k-mesh, these sums have 0.80 states per eV and atom at the Fermi level.", "The resistivity times λ is 12.2 × 10⁻¹⁶ Ω m² along c, 15.6 along a and 20.3 along b, with a harmonic mean of 15.3.", "The remaining notes are on the crystal's structure and ground state.", "Another structure of this formula, one from the Materials Project in space group P6_3/mmc, lies 52 meV per atom below the crystal."]}, "run_times": {"this_property": ["r²SCAN single point with band energies (6 atoms, 400 k-points, bands at 116 k-points): 18 s on 4 vCPUs (Intel Xeon).", "r²SCAN single point with band energies, 6 runs (6 atoms, 400 k-points): from 5 s (bands at 302 k-points) to 12 s (bands at 735 k-points) on 16 vCPUs, summing to 49 s.", "BoltzTraP2, band interpolation and Boltzmann transport, 4 runs (6 atoms, 6 bands): from 2 s (116 irreducible k-points) to 16 s (1,870 irreducible k-points) on 4 vCPUs (AMD EPYC), summing to 25 s.", "Together these used 16 vCPU-minutes."]}}